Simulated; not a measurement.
{"formula": "MgHgSn2P4", "space_group": "I-4", "property": "point defect", "of": {"defect": "C on P's site"}, "method": {"name": "HSE06 supercell at one k-point, with the atoms held where r²SCAN+rVV10 left them after a search in PBEsol, and corrected for its size", "program": "VASP 6.6.1, with our DFT code for the band gap and the permittivities, and pydefect 0.10.1 for the correction"}, "notes": ["Charges from +1 to −1 were calculated, in a supercell of 48 atoms whose images lie 10.9 Å apart. There, at one mean-value k-point, away from Γ, VASP relaxed ten defect structures with PBEsol, and then, with r²SCAN+rVV10, the best at each charge that the defect held. A relaxation stops, often at its first step in the second functional, once it is predicted to gain under 4 meV more in the first or 8 meV in the second, and that gain is counted. One that runs out of steps may have up to 50 meV left. The size correction (after Kumagai and Oba) uses a static permittivity of 13.6 to 13.9 by axis.", "Only the nearest neighbours are listed, so longer bonds may be left out.", "A shallow level's depth isn't the hybrid's own, since the model takes its mass and permittivity from the study in r²SCAN.", "The remaining notes are on the crystal's structure and ground state.", "Without spin–orbit coupling, a narrow gap in r²SCAN+rVV10 of a compound of Sb, Te, Hg or Tl can be too wide as well as too narrow."], "caution": "Some of these results are doubtful; see the notes after them.", "structure": {"cell": {"a": 5.889, "c": 11.505}, "sites": [["Mg", "2a", 0, 0, 0], ["Hg", "2c", 0, 0.5, 0.25], ["Sn", "2b", 0, 0, 0.5], ["Sn", "2d", 0, 0.5, 0.75], ["P", "8g", 0.2457, 0.2527, 0.6237]], "relaxed_in": "r²SCAN+rVV10", "starting_structure": "a calculated one from the Open Quantum Materials Database"}, "values": {"host_band_gap_eV": 1.35, "stable_charges": [0, -1], "transition_levels": [{"charges": "0/-1", "above_valence_band_eV": 0.03, "below_conduction_band_eV": 1.32, "kind": "shallow acceptor"}]}, "ground_state": {"method": "r²SCAN+rVV10", "program": "our DFT code", "energy_above_hull_meV_per_atom": 43, "magnetic_order": "none"}, "notes_on_the_results": {"notes": ["VASP then ran HSE06 on two of the defect's structures and on the perfect cell, with the atoms held. Those are the states that were stable in r²SCAN or might become so, and the hybrid hasn't tested any other charge. The valence-band top is the perfect cell's highest level, moved by r²SCAN's step from its k-point to the true top, and the gap of 1.3 eV is HSE06's by our DFT code. These values leave out spin–orbit coupling, which narrows the ground state's gap by 0.02 eV.", "As the Fermi level rises through the gap, the defect's charge goes from 0 to −1. (0/−1) is shallow: no deeper state of its hole was found, and a hydrogen-like model with a calculated band mass of 0.44 free-electron masses binds it by roughly 0.031 eV. No positive state was found to be stable in the gap.", "Counting from the valence-band top, the study from r²SCAN+rVV10's energies, in the same gap, has (0/−1) shallow, about 0.031 eV from the valence-band top by a hydrogen-like model.", "At a charge of −1, it has 2 Sn at 2.16 Å, 1 Mg at 2.17 Å and 1 Hg at 2.25 Å, where P had 2 Sn at 2.52 Å, 1 Mg at 2.53 Å and 1 Hg at 2.56 Å.", "In HSE06 some of the charge is in a band at a charge of 0, so that state is left out.", "These further numbers aren't settled. A state at a charge of 0 isn't counted, since some of the charge is in a band. If it is counted, then by HSE06's own states, at 0 and −1, (0/−1) lies 0.13 eV above the valence-band top. The energy of so spread a hole depends on the cell. At its one k-point, the perfect crystal's highest filled level lies 0.15 eV below the valence-band top, and the hole gains up to 0.11 eV by exchange with itself."], "on_the_method": {"known_error": "Only two deep acceptors' levels were checked, which were 0.06 and 0.13 eV deeper than measured."}}, "run_times": {"this_property": ["Our DFT code, r²SCAN single point, 2 runs (8 atoms): 6 s (4×4×4 k-mesh) and 10 s (200 k-points) on 4 vCPUs (AMD EPYC).", "Our DFT code, r²SCAN single point with band energies, 2 runs (8 atoms, 4×4×4 k-mesh): 6 s (bands at 18 k-points) and 11 s (bands at 62 k-points) on 4 vCPUs (AMD EPYC).", "Our DFT code, HSE06 single point with band energies (8 atoms, 75 k-points, bands at 2 k-points): 27 s on 16 vCPUs (AMD EPYC 9R45).", "Our DFT code, r²SCAN single point with band energies (8 atoms, 5×5×5 k-mesh, bands at 4 k-points): 28 s on 4 vCPUs (AMD EPYC 7R43).", "Our DFT code, r²SCAN DFPT Γ-point phonons, permittivity and Born charges with their ground state (8 atoms, 128 k-points, 9×9×9 k-mesh for the density and further k-points of its own for the field's response): 85 s on 16 vCPUs (Intel Xeon).", "pydefect, finite-size charge corrections, 10 runs: 2 to 3 s each on 4 vCPUs (AMD EPYC), summing to 22 s.", "Its runs, timed or not, include those on the perfect crystal, and the semilocal search for the defect's structures."]}}